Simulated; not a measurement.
{"material": "amorphous Ge₄₀Zr₄₀Hf₂₀ oxide", "nominal_atomic_percent": {"Ge": 13.33, "Hf": 6.67, "O": 66.67, "Zr": 13.33}, "how_its_cells_were_made": "The learned potential PET-MAD-S 1.6 cooled 6 melts of about 98 atoms (starting temperature 3500 to 4100 K) at 77 to 91 K/ps, with its pressure corrected to DFT's, to 45% of their starting temperature, and then to 300 K in a few ps. VASP, in r²SCAN+rVV10 without spin, then relaxed each glass's atoms and volume at 0 K. Springs kept the hot anions from pairing. So fast a quench leaves more disorder than a real glass has, and the composition may really crystallise or unmix.", "cell": "Number 1 of 6. One cell's values scatter about the glass's.", "atoms_in_the_cell": {"Ge": 13, "Hf": 7, "O": 66, "Zr": 13}, "structure": {"method": "A learned potential's quench, last relaxed in r²SCAN+rVV10 by our DFT code.", "cubic_cell_side_angstrom": 10.785, "positions_angstrom": {"Ge": [[5.87, 6.08, 9.09], [5.98, 7.62, 6.36], [9.91, 10.34, 6.31], [6.32, 3.03, 6.01], [8.06, 5.67, 5.51], [6.86, 6.5, 2.45], [3.45, 5.93, 2.12], [3.37, 7.24, 9.92], [5.8, 1.11, 10.15], [6.18, 3.8, 2.81], [3.18, 10.57, 8.74], [9.36, 7.13, 8.71], [4.72, 8.13, 3.53]], "Hf": [[1.29, 2.35, 7.22], [3.74, 4.61, 7.29], [1.96, 10.03, 0.95], [8.54, 5.09, 0.24], [3.32, 0.25, 5.25], [0.07, 5.42, 6.62], [3.06, 3.46, 4.08]], "O": [[6.77, 4.9, 1.38], [3.25, 5.68, 0.37], [6.88, 10.72, 3.24], [4.75, 7.49, 5.17], [8.98, 3.43, 9.99], [9.36, 0.73, 0.03], [9.79, 6.57, 10.37], [0.0, 1.05, 5.88], [1.73, 4.32, 6.75], [7.55, 6.02, 9.46], [1.18, 6.85, 5.66], [4.7, 2.19, 0.18], [6.71, 2.31, 2.06], [0.9, 0.96, 1.58], [3.18, 8.82, 8.56], [0.89, 3.2, 3.91], [0.32, 9.55, 7.5], [2.54, 2.15, 5.57], [8.83, 9.33, 1.95], [3.83, 4.76, 5.32], [8.97, 6.16, 7.21], [7.31, 4.43, 6.43], [9.32, 0.35, 3.61], [5.51, 6.21, 7.34], [1.7, 3.23, 0.42], [0.8, 9.06, 2.28], [4.91, 4.64, 9.25], [9.65, 5.23, 4.86], [10.21, 9.07, 4.97], [8.99, 0.34, 7.85], [5.79, 2.98, 4.36], [1.68, 10.61, 4.0], [8.44, 6.67, 1.75], [7.53, 7.35, 5.47], [10.2, 3.5, 7.14], [5.14, 7.38, 9.98], [8.92, 8.77, 8.89], [9.6, 2.35, 2.15], [0.09, 6.88, 2.99], [2.13, 5.0, 2.87], [7.04, 5.28, 3.81], [6.62, 8.13, 3.23], [4.43, 4.26, 2.5], [6.98, 1.55, 8.94], [6.52, 0.2, 0.66], [10.24, 4.56, 1.23], [1.88, 0.1, 9.86], [4.4, 9.83, 3.69], [3.03, 7.46, 3.14], [2.56, 8.15, 0.33], [0.06, 1.74, 8.92], [3.76, 1.61, 3.46], [5.01, 3.07, 7.1], [5.21, 0.38, 6.02], [6.18, 8.9, 7.45], [0.3, 6.81, 8.15], [5.07, 6.82, 2.17], [2.54, 9.07, 5.72], [2.77, 3.13, 8.59], [0.19, 9.09, 10.67], [8.13, 10.09, 5.88], [4.88, 0.14, 8.97], [2.9, 6.37, 8.41], [7.57, 1.9, 6.47], [3.85, 10.49, 1.15], [2.58, 0.53, 7.3]], "Zr": [[5.11, 0.58, 2.36], [1.26, 8.44, 4.13], [10.11, 7.98, 1.32], [8.18, 9.38, 3.96], [8.28, 0.8, 1.83], [10.68, 2.45, 0.39], [0.3, 1.24, 3.57], [3.42, 3.63, 10.41], [8.9, 2.38, 8.19], [0.07, 4.9, 3.06], [1.76, 8.05, 7.28], [10.29, 10.37, 9.36], [6.67, 0.08, 7.25]]}}, "density": {"method": "The volume that VASP's r²SCAN+rVV10 gave after the learned potential's quench.", "known_error": "It was 4% from the measured density (root mean square) in 45 oxide glasses and dense films.", "g_per_cm3": 5.87}, "thermal_conductivity": {"method": "Calculated by the harmonic theory of Allen and Feldman, in r²SCAN+rVV10 without spin, by our plane-wave PAW DFT code. That relaxed the cell's atoms again at its volume, to 0.003 eV/Å, and found its force constants by perturbation theory, at 500 eV and Γ. They were interpolated to 4×4×4 wavevectors, with the long-ranged forces of the Born charges. A mode's diffusivity sums its couplings to the others by the heat flux, and we gave that sum's delta function a Gaussian's standard deviation of 1.1 meV, which is four spacings of the lower half of the modes. The modes have Bose–Einstein statistics, and the structure is frozen at every temperature. Anharmonicity, the long free paths of sound waves, any electrons' heat and a film's interfaces are left out.", "known_error": "It usually reads low, and it failed its check on films. For about 55 bulk oxide glasses at room temperature, it gave a median 0.8 of the measured value, and 0.65 to 1.1 for eight in ten. About a quarter of those were measured as diffusivities, which we multiplied by our own heat capacities. For 19 oxide and nitride films the median was 0.8 too, but that range was 0.5 to 1.6, and it predicted the changes between one laboratory's films no better than assuming none. In–Zn and In–Ga–Zn oxides read 0.45 to 0.75, and no oxide of Hf or Zr could be checked. Other temperatures are nearly unchecked, and the cold values can be much lower still, as Si₃N₄'s was at 100 K.", "at_300_k_w_per_m_k": 0.886, "along_x_y_and_z_at_300_k_w_per_m_k": [0.907, 0.881, 0.87], "by_temperature_w_per_m_k": {"100 K": 0.443, "150 K": 0.615, "200 K": 0.737, "250 K": 0.824, "300 K": 0.886, "400 K": 0.965, "500 K": 1.01, "600 K": 1.04}}, "dielectric_response": {"method": "Perturbation theory in r²SCAN+rVV10 by our DFT code, on a shifted 2×2×2 mesh, with the ions' part from the harmonic modes at Γ. One soft mode can dominate that part in a cell.", "known_error": "These weren't themselves checked against measurements. In 356 oxide cells both constants were a median 2% above those of a method in VASP, whose static constant erred by about 25% against measured oxides. That one was 1.6 to 1.8 times too high for five of nine films with much La or Zr, and only 0.4 to 0.6 of the four highest measured constants, those of Nb₂O₅, SrTa₂O₆, LaLuO₃ and a bismuth borate.", "electronic_dielectric_constant": 4.02, "static_dielectric_constant": 15.4, "mean_born_charges_e": {"Ge": 3.73, "Hf": 5.0, "O": -2.27, "Zr": 5.09}}, "run_times": ["r²SCAN+rVV10 relaxation, perturbation theory with a field and Allen–Feldman sums in our DFT code (99 atoms): 626 s on 16 vCPUs (AMD EPYC)."]}